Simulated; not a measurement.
{"formula": "MgTi2VO6", "space_group": "R3", "property": "phonon spectrum", "method": {"name": "harmonic phonons by finite displacements in r²SCAN+U", "program": "The DFT code for the forces and phonopy 4.13 for the dynamical matrices, with our own scripts for the force constants, their interpolation and the sums", "known_error": "In our tests of r²SCAN on magnetic insulators, mostly with a U, the highest optical frequency at Γ, without any longitudinal shift, was typically 1% from the measured one and at worst 35% (17 crystals), and the entropy, which lacks the spins' part, up to 22% too low (4). Those tests had phonopy's usual interpolation, and not this one, which hasn't been tested against measurement. It's least sure for the softest sound waves, which it can make too stiff or too soft, and so for the displacements, above all in layers, chains or molecules."}, "notes": ["The force constants are from frozen waves at 4 distinct wavevectors, on a superlattice that is at least 10 Å across.", "The LO–TO splitting is from Born charges and ε∞ found by perturbation theory with PBEsol+U, on the crystal as relaxed in PBEsol+U, with a U of 2.4 eV on V, so the longitudinal modes and the highest frequency are less sure than the rest.", "The optical frequencies at Γ are without the shift of the longitudinal modes.", "The sums over the modes are given whether or not the crystal survives to each temperature, and leave out anharmonicity, thermal expansion and the spins' part.", "An instability between the calculated wavevectors could be missed, as could a weak one to a uniform strain.", "The Debye temperature is that of a Debye spectrum with the same mean frequency, and can lie far from the usual one, which rests on the sound waves.", "Wavevectors q are in the reciprocal axes of the conventional cell.", "The remaining notes are on the crystal's structure and ground state.", "In our tests on oxides, the gap in r²SCAN with a U missed measured ones by 0.5 eV on average, and was about as often too wide as too narrow.", "r²SCAN+U can choose the wrong magnetic order, or give one to a crystal that really has none."], "values": {"has_imaginary_modes": false, "highest_frequency_cm-1": 719, "optical_frequencies_at_gamma_cm-1": [233, 236, 236, 272, 272, 273, 296, 296, 307, 349, 349, 362, 362, 393, 412, 422, 422, 459, 461, 461, 510, 550, 571, 571, 598, 598, 713], "highest_longitudinal_frequency_at_gamma_cm-1": 714, "frequencies_at_zone_boundary_cm-1": {"q = (0, 1/2, 1)": [148, 169, 181, 183, 211, 220, 230, 246, 270, 287, 307, 329, 345, 349, 361, 387, 395, 408, 428, 438, 464, 479, 498, 502, 526, 542, 580, 632, 690, 700], "q = (0, 0, 3/2)": [153, 153, 166, 166, 225, 237, 263, 263, 266, 312, 331, 331, 350, 350, 373, 376, 376, 406, 421, 421, 468, 468, 498, 536, 568, 568, 584, 584, 684, 719], "q = (1/2, 0, 1/2)": [156, 167, 169, 174, 211, 224, 271, 280, 284, 292, 309, 322, 342, 351, 357, 373, 392, 405, 417, 434, 458, 472, 482, 514, 556, 567, 606, 625, 665, 712]}, "dispersion_cm-1": {"(ζ, 0, 0)": {"ζ = 0": [0, 0, 0, 233, 236, 271, 272, 273, 275, 296, 301, 307, 349, 358, 362, 383, 393, 412, 422, 440, 459, 461, 510, 521, 550, 571, 593, 598, 682, 713], "ζ = 3/4*": [125, 133, 192, 210, 220, 224, 241, 252, 275, 305, 319, 331, 345, 347, 359, 380, 396, 410, 425, 440, 461, 469, 491, 516, 548, 575, 587, 604, 686, 705], "ζ = 3/2": [148, 169, 181, 183, 211, 220, 230, 246, 270, 287, 307, 329, 345, 349, 361, 387, 395, 408, 428, 438, 464, 479, 498, 502, 526, 542, 580, 632, 690, 700]}, "(ζ, ζ, 0)": {"ζ = 0": [0, 0, 0, 233, 236, 271, 272, 273, 275, 296, 301, 307, 349, 358, 362, 383, 393, 412, 422, 440, 459, 461, 510, 521, 550, 571, 593, 598, 682, 713], "ζ = 1/3*": [161, 175, 178, 186, 195, 214, 230, 261, 285, 299, 319, 322, 349, 357, 367, 379, 393, 402, 415, 439, 455, 473, 486, 511, 533, 554, 610, 627, 675, 700], "ζ = 1/2": [148, 169, 181, 183, 211, 220, 230, 246, 270, 287, 307, 329, 345, 349, 361, 387, 395, 408, 428, 438, 464, 479, 498, 502, 526, 542, 580, 632, 690, 700]}, "(0, 0, ζ)": {"ζ = 0": [0, 0, 0, 236, 236, 240, 272, 272, 279, 296, 296, 349, 349, 362, 362, 364, 396, 422, 422, 422, 461, 461, 484, 518, 571, 571, 598, 598, 668, 714], "ζ = 3/4*": [79, 80, 145, 214, 222, 236, 262, 267, 277, 303, 313, 353, 356, 360, 363, 371, 375, 414, 416, 429, 458, 469, 489, 528, 564, 575, 588, 594, 678, 715], "ζ = 3/2": [153, 153, 166, 166, 225, 237, 263, 263, 266, 312, 331, 331, 350, 350, 373, 376, 376, 406, 421, 421, 468, 468, 498, 536, 568, 568, 584, 584, 684, 719]}}, "density_of_states": {"bin_width_cm-1": 40, "percent_of_modes": [0, 0, 1, 4, 7, 9, 7, 9, 10, 10, 9, 8, 6, 5, 5, 4, 1, 5]}, "mean_frequency_cm-1": 385, "mean_frequency_by_element_cm-1": {"Mg": 333, "Ti": 308, "V": 264, "O": 439}, "debye_temperature_of_the_mean_frequency_K": 738, "widest_gap_cm-1": 33, "branch_groups": [{"branches": 28, "range_cm-1": [0, 632], "kinetic_energy_percent": {"O": 58, "Ti": 20, "V": 11, "Mg": 11}}, {"branches": 2, "range_cm-1": [665, 719], "kinetic_energy_percent": {"O": 85, "Ti": 14}}], "zero_point_energy_meV_per_atom": 71.5, "vibrational_free_energy_meV_per_atom": {"50 K": 71, "100 K": 71, "200 K": 65, "298 K": 53, "600 K": -21, "1000 K": -173}, "vibrational_entropy_J_per_K_mol_atoms": {"50 K": 0.3, "100 K": 2.3, "200 K": 8.9, "298 K": 15.5, "600 K": 30.3, "1000 K": 42.4}, "isochoric_heat_capacity_J_per_K_mol_atoms": {"50 K": 1.0, "100 K": 5.4, "200 K": 14.0, "298 K": 18.6, "600 K": 23.0, "1000 K": 24.2}, "isochoric_specific_heat_at_298_K_J_per_g_K": 0.697, "mean_on_site_force_constant_N_per_m": {"Mg": 174, "Ti": 332, "V": 241, "O": 201}, "rms_displacement_along_one_axis_at_298_K_Å": {"Mg": 0.07, "Ti": 0.06, "V": 0.061, "O": 0.07}, "rms_displacement_along_one_axis_at_0_K_Å": {"Mg": 0.049, "Ti": 0.038, "V": 0.038, "O": 0.053}, "rms_displacement_by_axis_at_298_K_Å": {"Mg": {"c": 0.072, "perpendicular to c": 0.069}, "Ti": {"c": 0.058, "perpendicular to c": 0.061}, "V": {"c": 0.061, "perpendicular to c": 0.061}, "O": {"c": 0.072, "perpendicular to c": 0.069}}}, "structure": {"cell": {"a": 5.081, "c": 13.844}, "sites": [["Mg", "3a", 0, 0, 0], ["Ti", "3a", 0, 0, 0.2099], ["Ti", "3a", 0, 0, 0.712], ["V", "3a", 0, 0, 0.5062], ["O", "9b", 0.0368, 0.3459, 0.2734], ["O", "9b", 0.0428, 0.6947, 0.7727]], "relaxed_in": "r²SCAN+U (U = 1.4 eV on Ti and 1 eV on V)", "starting_structure": "a calculated one from the Alexandria database"}, "ground_state": {"method": "r²SCAN+U", "program": "dft", "energy_above_hull_meV_per_atom": 21, "magnetic_order": "antiferromagnetic"}, "notes_on_the_results": {"notes": ["For the interpolation, each force constant, apart from the dipoles' part, which is summed by Ewald's method, is shared among its pair's periodic images, with weights that fall as the seventh power of their distance, and the shares are then adjusted to meet Born and Huang's conditions of rotational invariance and zero stress. That leaves the modes at the superlattice's own wavevectors as they were calculated.", "The zone's boundary is listed only where a wave doubles the cell. The softest mode there has 51% of its kinetic energy on Ti, 24% on O and 18% on V. Ti moves furthest.", "The forces are those of its calculated antiferromagnetic order at 0 K.", "The dispersion's lines are in the reciprocal axes of the conventional cell, and run from Γ up to the wave that doubles the primitive cell. A point with * is interpolated, which is least sure for the lowest branches, and can make a real mode imaginary, or an imaginary one real. At ζ = 0 the longitudinal modes have their shift for that direction."]}, "run_times": {"this_property": ["r²SCAN+U single point, 93 runs (spin-polarised): from 19 s (20 atoms, 256 k-points) to 1.9 min (40 atoms, 128 k-points) on 16 vCPUs, summing to 1.8 h.", "PBEsol+U single point (20 atoms, 49 k-points, spin-polarised): 14 s on 4 vCPUs (AMD EPYC).", "PBEsol+U single point, 2 runs (20 atoms, spin-polarised): 12 s (242 k-points) and 13 s (256 k-points) on 16 vCPUs (AMD EPYC).", "PBEsol+U relaxation (20 atoms, 108 k-points, spin-polarised, 6 steps): 16 s on 16 vCPUs (AMD EPYC).", "PBEsol+U single point with band energies, 3 runs (20 atoms, 242 k-points, spin-polarised): from 15 s (bands at 19 k-points) to 36 s (bands at 120 k-points) on 16 vCPUs (AMD EPYC), summing to 73 s.", "PBEsol+U DFPT permittivity and Born charges with their ground state (20 atoms, 108 k-points, further k-points of its own for the field's response, spin-polarised): 33 s on 16 vCPUs (AMD EPYC).", "phonopy, phonon spectrum and thermal properties from given force constants (10 atoms): 8 s on 4 vCPUs (AMD EPYC).", "phonopy, phonon spectrum and thermal properties from given force constants (10 atoms): 53 s on 1 vCPU (Intel Xeon).", "phonopy, phonon density of states from given force constants (10 atoms): 24 s on 1 vCPU (Intel Xeon).", "phonopy, phonon dispersion from given force constants (10 atoms): 1 s on 1 vCPU (Intel Xeon).", "Together these used 30 vCPU-hours."]}}